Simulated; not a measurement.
{"formula": "SrBi2O6", "space_group": "P-31m", "property": "formation and cohesive energy", "units": {"formation energy": "eV per atom", "cohesive energy": "eV per atom"}, "notes": ["The measured volume is a single paper's, mostly at room temperature, and other papers' can differ from it by 1 or 2%.", "These energies are for 0 K, without zero-point motion, and without spin–orbit coupling unless their method names it.", "The starting structure is a measured one from the Crystallography Open Database, with 9 atoms in the primitive cell.", "A method without structure_from relaxed the crystal itself. Its time sums all of its runs on this crystal, with any search of magnetic orders. A method with structure_from starts from that ground state, whose runs its time leaves out, and so does one with relaxed_again_from, which then relaxes the crystal by its own method. Runs on elements and free atoms, which many crystals share, are mostly left out too. Machines differ, so like runs' times can differ severalfold. K-points are counted before symmetry."], "calculated": {"the local density approximation": [{"method": "LDA", "program": "our DFT code", "notes": ["Its PAW files were made for PBE, and in tests two programs' LDA formation energies typically differed by 0.01 eV per atom, and by 0.02 in oxides."], "values": {"formation energy": -1.639}, "volume_above_measured_percent": -2.5, "vCPU_hours": 0.032, "longest_run": "Our DFT code, LDA relaxation (9 atoms, 81 k-points, 6 steps): 6 s on 4 vCPUs (AMD EPYC)"}], "GGAs": [{"method": "BLYP", "program": "our DFT code", "values": {"formation energy": -1.365}, "volume_above_measured_percent": 9.4, "vCPU_hours": 0.043, "longest_run": "Our DFT code, BLYP single point with band energies (9 atoms, 150 k-points, bands at 117 k-points): 8 s on 4 vCPUs (AMD EPYC)"}, {"method": "PBE", "program": "VASP 6.6.1", "values": {"formation energy": -1.349}, "volume_above_measured_percent": 5.7}, {"method": "PBE", "program": "our DFT code", "values": {"formation energy": -1.356}, "volume_above_measured_percent": 5.5, "vCPU_hours": 0.027, "longest_run": "Our DFT code, PBE relaxation (9 atoms, 80 k-points, 7 steps): 6 s on 4 vCPUs (AMD EPYC)"}, {"method": "PBEsol", "program": "our DFT code", "values": {"formation energy": -1.425}, "volume_above_measured_percent": 1.1, "vCPU_hours": 0.029, "longest_run": "Our DFT code, PBEsol relaxation (9 atoms, 80 k-points, 6 steps): 6 s on 4 vCPUs (AMD EPYC)"}, {"method": "PBEsol", "program": "VASP 6.6.1", "values": {"formation energy": -1.421}, "volume_above_measured_percent": 1.4}, {"method": "revPBE", "program": "our DFT code", "values": {"formation energy": -1.228}, "volume_above_measured_percent": 8.6, "vCPU_hours": 0.029, "longest_run": "Our DFT code, revPBE relaxation (9 atoms, 80 k-points, 6 steps): 6 s on 4 vCPUs (AMD EPYC)", "notes_on_the_results": {"notes": ["Its formation energy is from fcc Sr (space group Fm-3m, ferromagnetic in revPBE, unlike the real metal), rhombohedral Bi (space group R-3m) and O₂ molecules."]}}, {"method": "RPBE", "program": "our DFT code", "values": {"formation energy": -1.226}, "volume_above_measured_percent": 9.5, "vCPU_hours": 0.031, "longest_run": "Our DFT code, RPBE single point with band energies (9 atoms, 4×4×4 k-mesh, bands at 66 k-points): 7 s on 4 vCPUs (AMD EPYC)", "notes_on_the_results": {"notes": ["Its formation energy is from fcc Sr (space group Fm-3m, ferromagnetic in RPBE, unlike the real metal), rhombohedral Bi (space group R-3m) and O₂ molecules."]}}], "GGAs with dispersion forces": [{"method": "BEEF-vdW", "program": "VASP 6.6.1", "values": {"formation energy": -1.392}, "volume_above_measured_percent": 7.2}, {"method": "optB86b-vdW", "program": "VASP 6.6.1", "values": {"formation energy": -1.494}, "volume_above_measured_percent": 2.5}, {"method": "optB88-vdW", "program": "VASP 6.6.1", "values": {"formation energy": -1.539}, "volume_above_measured_percent": 3.4}, {"method": "PBE+D3", "program": "our DFT code", "values": {"formation energy": -1.426}, "volume_above_measured_percent": 2.4, "vCPU_hours": 0.03, "longest_run": "Our DFT code, PBE+D3 relaxation (9 atoms, 80 k-points, 6 steps): 6 s on 4 vCPUs (AMD EPYC)"}, {"method": "rev-vdW-DF2", "program": "VASP 6.6.1", "values": {"formation energy": -1.474}, "volume_above_measured_percent": 2.9}, {"method": "revPBE+D3", "program": "our DFT code", "values": {"formation energy": -1.361}, "volume_above_measured_percent": 2.7, "vCPU_hours": 0.031, "longest_run": "Our DFT code, revPBE+D3 single point with band energies (9 atoms, 80 k-points, bands at 66 k-points): 7 s on 4 vCPUs (AMD EPYC)"}, {"method": "rVV10", "program": "VASP 6.6.1", "values": {"formation energy": -1.495}, "volume_above_measured_percent": 4.9}, {"method": "vdW-DF-cx", "program": "VASP 6.6.1", "values": {"formation energy": -1.449}, "volume_above_measured_percent": 1.9}, {"method": "vdW-DF2", "program": "VASP 6.6.1", "values": {"formation energy": -1.529}, "volume_above_measured_percent": 10.1}, {"method": "vdW-DF3-opt2", "program": "VASP 6.6.1", "values": {"formation energy": -1.505}, "volume_above_measured_percent": 2.3}], "meta-GGAs": [{"method": "LAK", "program": "VASP 6.6.1", "values": {"formation energy": -1.443}, "volume_above_measured_percent": 3.3}, {"method": "MS2", "program": "VASP 6.6.1", "values": {"formation energy": -1.422}, "volume_above_measured_percent": 1.8}, {"method": "revTPSS", "program": "VASP 6.6.1", "notes": ["In our tests this functional took one or more elements, which it isn't run on, to energies that seem too low by over 0.1 eV per atom. A compound could do the same."], "values": {"formation energy": -1.401}, "volume_above_measured_percent": 3.6}, {"method": "r²SCAN", "program": "our DFT code", "values": {"formation energy": -1.493, "cohesive energy": 4.09}, "volume_above_measured_percent": 1.6, "vCPU_hours": 0.052, "longest_run": "Our DFT code, r²SCAN relaxation (9 atoms, 80 k-points, 4 steps): 18 s on 4 vCPUs (AMD EPYC 7R43)"}, {"method": "r²SCAN", "program": "VASP 6.6.1", "values": {"formation energy": -1.49, "cohesive energy": 4.06}, "volume_above_measured_percent": 1.8}, {"method": "r²SCAN", "program": "ABINIT 10.8.3", "notes": ["With this program's PAW files, the formation energies of some oxides, nitrides and fluorides lay 0.04 to 0.07 eV per atom from another program's in tests."], "values": {"formation energy": -1.477}, "volume_above_measured_percent": 1.7}, {"method": "r²SCAN+D3", "program": "our DFT code", "values": {"formation energy": -1.532}, "volume_above_measured_percent": 0.3, "vCPU_hours": 0.036, "longest_run": "Our DFT code, r²SCAN+D3 relaxation (9 atoms, 80 k-points, 6 steps): 6 s on 4 vCPUs (AMD EPYC)", "notes_on_the_results": {"notes": ["Its formation energy is from fcc Sr (space group Fm-3m, ferromagnetic in r²SCAN+D3, unlike the real metal; the moments lower it by about 8 meV per atom), rhombohedral Bi (space group R-3m) and O₂ molecules."]}}, {"method": "r²SCAN+D4", "program": "our DFT code", "values": {"formation energy": -1.539}, "volume_above_measured_percent": 0.4, "vCPU_hours": 0.037, "longest_run": "Our DFT code, r²SCAN+D4 relaxation (9 atoms, 80 k-points, 6 steps): 7 s on 4 vCPUs (AMD EPYC)", "notes_on_the_results": {"notes": ["Its formation energy is from fcc Sr (space group Fm-3m, ferromagnetic in r²SCAN+D4, unlike the real metal; the moments lower it by about 8 meV per atom), rhombohedral Bi (space group R-3m) and O₂ molecules."]}}, {"method": "r²SCAN+rVV10", "program": "our DFT code", "values": {"formation energy": -1.548, "cohesive energy": 4.23}, "volume_above_measured_percent": 0.1, "vCPU_hours": 0.042, "longest_run": "Our DFT code, r²SCAN+rVV10 relaxation (9 atoms, 80 k-points, 6 steps): 7 s on 4 vCPUs (AMD EPYC)", "notes_on_the_results": {"notes": ["Its formation energy is from fcc Sr (space group Fm-3m, ferromagnetic in r²SCAN+rVV10, unlike the real metal; the moments lower it by about 8 meV per atom), rhombohedral Bi (space group R-3m) and O₂ molecules."]}}, {"method": "SCAN", "program": "VASP 6.6.1", "values": {"formation energy": -1.379}, "volume_above_measured_percent": 0.9, "notes_on_the_results": {"notes": ["Its formation energy is from fcc Sr (space group Fm-3m, ferromagnetic in SCAN, unlike the real metal), rhombohedral Bi (space group R-3m) and O₂ molecules."]}}, {"method": "r²SCAN+rVV10, corrected for spin–orbit coupling", "program": "our DFT code", "structure_from": "r²SCAN+rVV10", "spin_orbit_shift_from": {"formation energy": "r²SCAN+rVV10+SOC in our DFT code"}, "values": {"formation energy": -1.449}, "vCPU_hours": 0.022, "longest_run": "Our DFT code, r²SCAN+rVV10+SOC single point with band energies (9 atoms, 4×4×4 k-mesh, bands at 11 k-points): 5 s on 16 vCPUs (AMD EPYC)", "notes_on_the_results": {"notes": ["Its formation energy is from fcc Sr (space group Fm-3m, ferromagnetic in r²SCAN+rVV10, unlike the real metal; the moments lower it by about 8 meV per atom), rhombohedral Bi (space group R-3m) and O₂ molecules."]}}, {"method": "r²SCAN, corrected for spin–orbit coupling", "program": "our DFT code", "structure_from": "r²SCAN", "spin_orbit_shift_from": {"formation energy": "r²SCAN+SOC in our DFT code"}, "values": {"formation energy": -1.391}, "vCPU_hours": 0.02, "longest_run": "Our DFT code, r²SCAN+SOC single point with band energies (9 atoms, 4×4×4 k-mesh, bands at 11 k-points): 18 s on 4 vCPUs (Intel Xeon Platinum 8259CL)"}], "hybrid functionals": [{"method": "B3LYP", "program": "our DFT code", "values": {"formation energy": -1.365}, "volume_above_measured_percent": 4.3, "vCPU_hours": 0.22, "longest_run": "Our DFT code, B3LYP relaxation (9 atoms, 4×4×4 k-mesh, 6 steps): 22 s on 16 vCPUs (AMD EPYC)"}, {"method": "HSE06", "program": "our DFT code", "values": {"formation energy": -1.309}, "volume_above_measured_percent": 1.0, "vCPU_hours": 0.17, "H100_GPU_hours": 0.0013, "longest_run": "Our DFT code, r²SCAN relaxation (9 atoms, 80 k-points, 4 steps): 18 s on 4 vCPUs (AMD EPYC 7R43)", "notes_on_the_results": {"notes": ["Its formation energy is from fcc Sr (space group Fm-3m, ferromagnetic in the lowest state that our search found in HSE06, unlike the real metal; the moments lower it by about 5 meV per atom), rhombohedral Bi (space group R-3m) and O₂ molecules."]}}, {"method": "HSE06", "program": "VASP 6.6.1", "values": {"formation energy": -1.3}, "volume_above_measured_percent": 1.3}, {"method": "HSE06+D3", "program": "our DFT code", "values": {"formation energy": -1.382}, "volume_above_measured_percent": -2.5, "vCPU_hours": 0.19, "longest_run": "Our DFT code, HSE06+D3 relaxation (9 atoms, 4×4×4 k-mesh, 6 steps): 22 s on 16 vCPUs (AMD EPYC)", "notes_on_the_results": {"notes": ["Its formation energy is from fcc Sr (space group Fm-3m, ferromagnetic in the lowest state that our search found in HSE06+D3, unlike the real metal; the moments lower it by about 5 meV per atom), rhombohedral Bi (space group R-3m) and O₂ molecules."]}}, {"method": "HSEsol", "program": "our DFT code", "values": {"formation energy": -1.378}, "volume_above_measured_percent": -1.7, "vCPU_hours": 0.41, "longest_run": "Our DFT code, HSEsol relaxation (9 atoms, 4×4×4 k-mesh, 5 steps): 63 s on 16 vCPUs (Intel Xeon)", "notes_on_the_results": {"notes": ["Its formation energy is from fcc Sr (space group Fm-3m, ferromagnetic in the lowest state that our search found in HSEsol, unlike the real metal), rhombohedral Bi (space group R-3m) and O₂ molecules."]}}, {"method": "PBE0", "program": "our DFT code", "values": {"formation energy": -1.326}, "volume_above_measured_percent": 0.9, "vCPU_hours": 0.35, "longest_run": "Our DFT code, PBE0 relaxation (9 atoms, 4×4×4 k-mesh, 5 steps): 45 s on 16 vCPUs (AMD EPYC)"}, {"method": "r²SCAN0", "program": "our DFT code", "values": {"formation energy": -1.402}, "volume_above_measured_percent": -1.0, "vCPU_hours": 0.31, "longest_run": "Our DFT code, r²SCAN0 relaxation (9 atoms, 4×4×4 k-mesh, 6 steps): 43 s on 16 vCPUs (AMD EPYC)", "notes_on_the_results": {"notes": ["Its formation energy is from fcc Sr (space group Fm-3m, ferromagnetic in the lowest state that our search found in r²SCAN0, unlike the real metal), rhombohedral Bi (space group R-3m) and O₂ molecules."]}}, {"method": "r²SCANh", "program": "our DFT code", "values": {"formation energy": -1.454}, "volume_above_measured_percent": 0.5, "vCPU_hours": 0.26, "longest_run": "Our DFT code, r²SCANh relaxation (9 atoms, 4×4×4 k-mesh, 6 steps): 22 s on 16 vCPUs (AMD EPYC)", "notes_on_the_results": {"notes": ["Its formation energy is from fcc Sr (space group Fm-3m, ferromagnetic in the lowest state that our search found in r²SCANh, unlike the real metal; the moments lower it by about 15 meV per atom), rhombohedral Bi (space group R-3m) and O₂ molecules."]}}, {"method": "HSE06, corrected for spin–orbit coupling", "program": "our DFT code", "structure_from": "HSE06", "spin_orbit_shift_from": {"formation energy": "r²SCAN+SOC in our DFT code"}, "values": {"formation energy": -1.208}, "vCPU_hours": 0.18, "longest_run": "Our DFT code, HSE06+SOC single point with band energies (9 atoms, 3×3×3 k-mesh, bands at 1 k-point): 35 s on 16 vCPUs (AMD EPYC)", "notes_on_the_results": {"notes": ["Its formation energy is from fcc Sr (space group Fm-3m, ferromagnetic in the lowest state that our search found in HSE06, unlike the real metal; the moments lower it by about 5 meV per atom), rhombohedral Bi (space group R-3m) and O₂ molecules."]}}]}, "without_a_value": [{"methods": ["AM05 in VASP"], "why": "It ran, and gave no value of this that we count. Its report says: Elemental O couldn't be calculated in AM05, so there is no formation energy."}, {"methods": ["r²SCAN-L in VASP"], "why": "Our set-up doesn't run it."}, {"methods": ["OFR2 in VASP"], "why": "Our set-up doesn't run it."}], "notes_on_the_results": {"notes_on_several_methods": [{"methods": ["r²SCAN", "r²SCAN, corrected for spin–orbit coupling"], "note": "Its formation energy is from fcc Sr (space group Fm-3m, ferromagnetic in r²SCAN, unlike the real metal; the moments lower it by about 8 meV per atom), rhombohedral Bi (space group R-3m) and O₂ molecules."}]}}